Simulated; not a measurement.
{"formula": "CrRuF6", "space_group": "R-3", "property": "electric field gradients and quadrupole couplings", "method": {"name": "r²SCAN+U (U = 1 eV on Cr)", "program": "dft", "known_error": "In our tests on 74 crystals, none a known magnet or with a U, 83 quadrupole couplings lay typically 10% from the measured ones, but small ones can be far off, and in four salts with nearly degenerate d orbitals Fe's Mössbauer splittings were mostly 1.6 to 3 times too large."}, "notes": ["The gradients are for atoms at rest. Vzz is the tensor's principal value of largest size. A coupling is the size of eQVzz/h, for the isotope's tabulated quadrupole moment Q (Stone, IAEA, INDC(NDS)-0833, 2021).", "The gradients are those of the magnetic state, whose order, uneven filling of the orbitals or slight distortion can give a site a gradient or an asymmetry that the structure's symmetry forbids. Where it makes a site's atoms differ, the largest is given. An NQR line leaves out the hyperfine field of that order, which would split it.", "The remaining notes are on the crystal's structure and ground state.", "r²SCAN+U can choose the wrong magnetic order, or give one to a crystal that really has none."], "caution": "The crystal's structure or ground state is in some doubt; see the notes after the results.", "structure": {"cell": {"a": 4.944, "c": 13.525}, "sites": [["Cr", "3a", 0, 0, 0], ["Ru", "3b", 0, 0, 0.5], ["F", "18f", -0.0251, 0.3148, 0.4144]], "relaxed_in": "r²SCAN+U (U = 1 eV on Cr)", "starting_structure": "a calculated one from the Open Quantum Materials Database"}, "values": {"sites": {"Cr": {"Vzz_1e21_V_per_m2": -0.081, "asymmetry": 0.0, "Vzz_axis": "along c", "isotope": "53Cr", "quadrupole_coupling_size_MHz": 0.293, "highest_NQR_line_MHz": 0.146}, "Ru": {"Vzz_1e21_V_per_m2": 19.7, "asymmetry": 0.0, "isotope": "101Ru", "quadrupole_coupling_size_MHz": 219, "highest_NQR_line_MHz": 65.6}, "F": {"Vzz_1e21_V_per_m2": 14.3, "asymmetry": 0.25}}}, "ground_state": {"method": "r²SCAN+U", "program": "dft", "energy_above_hull_meV_per_atom": 12, "magnetic_order": "ferrimagnetic"}, "notes_on_the_results": {"notes": ["By Löwdin's projections, Cr's d orbitals hold 4.04 electrons, and dxy + dx²−y² − (dxz + dyz)/2 − dz² is 0.00, with z along the axis of Vzz. These counts move charge from anions to cations, so they compare only between sites with like neighbours, and to about 0.03 electron. A positive imbalance makes Vzz more positive, but uneven p orbitals, which aren't counted, often outweigh it.", "The remaining notes are on the crystal's structure and ground state.", "The crystal has moments on Ru, which has no U, and in our tests on such compounds the gap in r²SCAN+U was typically a third of HSE06's.", "The ground state leaves out spin–orbit coupling, which is strong on Ru, and can change or remove the moments, and with them the order and any gap."]}, "run_times": {"this_property": ["r²SCAN+U single point with electric field gradients (8 atoms, 432 k-points, spin-polarised): 30 s on 4 vCPUs (AMD EPYC).", "r²SCAN+U single point (8 atoms, 432 k-points, spin-polarised): 35 s on 4 vCPUs (AMD EPYC).", "Together these used 4.3 vCPU-minutes."]}}